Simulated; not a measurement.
{"formula": "Ra2TeS", "space_group": "R-3m", "property": "electric field gradients and quadrupole couplings", "method": {"name": "r²SCAN+rVV10", "program": "dft", "known_error": "In our tests on 74 crystals, 83 quadrupole couplings of various elements lay typically 10% from the measured ones, and within 25% four times in five, though small ones can be far off."}, "notes": ["The gradients are for atoms at rest. Vzz is the tensor's principal value of largest size. A coupling is the size of eQVzz/h, for the isotope's tabulated quadrupole moment Q (Stone, IAEA, INDC(NDS)-0833, 2021).", "Spin–orbit coupling is left out, which can move the gradients at and beside Te. In our tests it moved some heavy elements' by next to nothing, and Bi's in Bi₂Se₃ by over half.", "We haven't compared a gradient at Ra with measurement, so the known error doesn't cover it.", "The remaining notes are on the crystal's structure and ground state.", "Nearly all the compounds of Ra from which the hull is built are copies of like elements' compounds, so a missing competing phase is likelier than usual.", "The gap in r²SCAN+rVV10 is typically 20 to 30% too narrow, by our tests.", "With spin–orbit coupling a gap in r²SCAN+rVV10 is usually too narrow, so it needn't be nearer the real one than the gap without."], "structure": {"cell": {"a": 4.863, "c": 23.978}, "sites": [["Ra", "6c", 0, 0, 0.2424], ["Te", "3a", 0, 0, 0], ["S", "3b", 0, 0, 0.5]], "relaxed_in": "r²SCAN+rVV10", "starting_structure": "a guess, made by putting other elements into another crystal's structure, with its cell estimated from like compounds, by learned potentials and a fit to DFT's volumes"}, "values": {"sites": {"Ra": {"Vzz_1e21_V_per_m2": 1.69, "asymmetry": 0.0}, "Te": {"Vzz_1e21_V_per_m2": 3.97, "asymmetry": 0.0}, "S": {"Vzz_1e21_V_per_m2": -0.77, "asymmetry": 0.0, "Vzz_axis": "along c", "isotope": "33S", "quadrupole_coupling_size_MHz": 1.29, "highest_NQR_line_MHz": 0.646}}}, "ground_state": {"method": "r²SCAN+rVV10", "program": "dft", "energy_above_hull_meV_per_atom": 28, "magnetic_order": "none"}, "notes_on_the_results": {"notes": ["By Löwdin's projections, S's p orbital along the axis of Vzz holds 1.63 electrons, and the two across it 1.61 each on average. These counts move charge from anions to cations, so they compare only between sites with like neighbours, and to about 0.03 electron. In our tests an imbalance of under 0.2 electron followed the gradient poorly."]}, "run_times": {"this_property": ["r²SCAN+rVV10 single point with electric field gradients (4 atoms, 256 k-points): 15 s on 4 vCPUs (Intel Xeon).", "r²SCAN+rVV10 single point (4 atoms, 256 k-points): 17 s on 4 vCPUs (Intel Xeon).", "Together these used 2.1 vCPU-minutes."]}}